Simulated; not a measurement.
{"formula": "V2B3", "space_group": "Cmcm", "property": "electric field gradients and quadrupole couplings", "method": {"name": "r²SCAN", "program": "dft", "known_error": "In our tests on 74 crystals, 83 quadrupole couplings of various elements lay typically 10% from the measured ones, and within 25% four times in five, though small ones can be far off."}, "notes": ["The gradients are for atoms at rest. Vzz is the tensor's principal value of largest size. A coupling is the size of eQVzz/h, for the isotope's tabulated quadrupole moment Q (Stone, IAEA, INDC(NDS)-0833, 2021). A site's number counts its element's sites in the structure's order."], "caution": "Some of these results are doubtful; see the notes after them.", "structure": {"cell": {"a": 3.022, "b": 18.337, "c": 2.97}, "sites": [["V", "4c", 0, 0.0706, 0.25], ["V", "4c", 0, 0.7949, 0.25], ["B", "4c", 0, 0.3823, 0.25], ["B", "4c", 0, 0.4764, 0.25], ["B", "4c", 0, 0.669, 0.25]], "relaxed_in": "r²SCAN", "starting_structure": "a measured one from the Crystallography Open Database"}, "values": {"sites": {"V1": {"Vzz_1e21_V_per_m2": 1.85, "asymmetry": 0.36, "isotope": "51V", "quadrupole_coupling_size_MHz": 2.33, "highest_NQR_line_MHz": 0.493}, "V2": {"Vzz_1e21_V_per_m2": -0.49, "asymmetry": 0.85, "isotope": "51V", "quadrupole_coupling_size_MHz": 0.619, "highest_NQR_line_MHz": 0.122}, "B1": {"Vzz_1e21_V_per_m2": -0.27, "asymmetry": 0.06, "Vzz_axis": "along b (towards a neighbouring B)", "isotope": "11B", "quadrupole_coupling_size_MHz": 0.266, "highest_NQR_line_MHz": 0.133}, "B2": {"Vzz_1e21_V_per_m2": 0.31, "asymmetry": 0.1, "Vzz_axis": "along a", "isotope": "11B", "quadrupole_coupling_size_MHz": 0.305, "highest_NQR_line_MHz": 0.152}, "B3": {"Vzz_1e21_V_per_m2": -0.16, "asymmetry": 0.29, "Vzz_axis": "along c", "isotope": "11B", "quadrupole_coupling_size_MHz": 0.159, "highest_NQR_line_MHz": 0.08}}}, "ground_state": {"method": "r²SCAN", "program": "dft", "energy_above_hull_meV_per_atom": 0, "magnetic_order": "none"}, "notes_on_the_results": {"notes": ["By Löwdin's projections, B1's p orbital along the axis of Vzz holds 0.89 electrons, and the two across it 0.89 each on average; B2's p orbital along the axis of Vzz holds 0.92 electrons, and the two across it 0.88 each on average; B3's p orbital along the axis of Vzz holds 0.87 electrons, and the two across it 0.93 each on average. These counts move charge from anions to cations, so they compare only between sites with like neighbours, and to about 0.03 electron. So small an imbalance says little about the gradient.", "At V1 and V2, a coarser mesh of k-points may change the gradient by up to a quarter, or by 0.04 × 10²¹ V/m² where it is small.", "Where the asymmetry is near 1, Vzz's sign and axis say little."]}, "run_times": {"this_property": ["r²SCAN single point with electric field gradients, 2 runs (10 atoms): 6 s (2,448 k-points) and 12 s (5,040 k-points) on 16 vCPUs (AMD EPYC).", "r²SCAN single point (10 atoms, 1,056 k-points): 41 s on 4 vCPUs (Intel Xeon).", "Together these used 7.5 vCPU-minutes."]}}